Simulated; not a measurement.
{"formula": "Ni2Rh3Cu", "space_group": "C2/c", "property": "plasma frequency and Fermi velocity", "method": {"name": "r²SCAN", "program": "The DFT code and BoltzTraP2 26.3.1", "known_error": "In our tests on 28 metals, its plasma frequencies missed the measured ones by 13% in the median and were mostly too high, most of all in the magnets Fe and FeSn, at 1.7 and 2.6 times the measured."}, "notes": ["BoltzTraP2 interpolated the bands from 7408 irreducible k-points. The sums over the Fermi surface are at 300 K, without spin–orbit coupling. The plasma frequency is Drude's, unscreened. All electrons are taken to have one mean free path λ, which isn't calculated. Correlations that make electrons heavier are left out.", "These are the figures of the magnetic order that is given, and can change much with that order.", "The remaining notes are on the crystal's structure and ground state.", "r²SCAN can give a metal moments that are too large, or that the real one lacks, and can choose the wrong order."], "caution": "The crystal's structure or ground state is in some doubt; see the notes after the results.", "values": {"plasma_frequency_eV": 3.38, "rms_fermi_velocity_1e5_m_per_s": 2.18, "resistivity_times_mean_free_path_1e-16_ohm_m2": 10.9, "lowest_plasma_frequency_eV": 3.09, "highest_plasma_frequency_eV": 3.67, "resistivity_times_mean_free_path_along_best_axis_1e-16_ohm_m2": 9.95, "resistivity_times_mean_free_path_along_worst_axis_1e-16_ohm_m2": 13.0, "spin_polarisation_of_current_percent": 1}, "structure": {"cell": {"a": 12.849, "b": 5.187, "c": 4.526, "beta": 89.56}, "sites": [["Ni", "8f", 0.1684, 0.1232, 0.0816], ["Rh", "4e", 0, 0.3739, 0.25], ["Rh", "8f", 0.1684, 0.3709, 0.5878], ["Cu", "4e", 0, 0.8847, 0.25]], "relaxed_in": "r²SCAN", "starting_structure": "a calculated one from the Alexandria database"}, "ground_state": {"method": "r²SCAN", "program": "dft", "energy_above_hull_meV_per_atom": 60, "magnetic_order": "ferromagnetic"}, "notes_on_the_results": {"notes": ["The plasma frequency is 3.67 eV along b, 3.35 at 10° from the normal to the bc plane and 3.09 at 10° from c, with a root mean square of 3.38.", "The resistivity times λ is 9.95 × 10⁻¹⁶ Ω m² along b, 10.1 at 4° from the normal to the bc plane and 13.0 at 4° from c, with a harmonic mean of 10.9.", "The mean plasma frequency is 2.40 eV for the majority spin and 2.38 eV for the minority spin, which add in squares. In these sums the two spins have 0.38 and 0.78 states per eV and atom, with root-mean-square velocities of 2.71 and 1.87 × 10⁵ m/s. With one relaxation time, the current's spin polarisation is 1%, in favour of the majority spin.", "The remaining notes are on the crystal's structure and ground state.", "The ground state leaves out spin–orbit coupling, which is strong on Rh, and can change or remove the moments, and with them the order and any gap."]}, "run_times": {"this_property": ["r²SCAN single point with band energies, 43 runs (12 atoms, 560 k-points, spin-polarised): from 33 s to 3.2 min (both of those: bands at 322 k-points) on 16 vCPUs, summing to 52 min.", "BoltzTraP2, band interpolation and Boltzmann transport, 4 runs (12 atoms): from 11 s (25 bands, 137 irreducible k-points) to 50 s (26 bands, 2,807 irreducible k-points) on 4 vCPUs (AMD EPYC), summing to 91 s.", "BoltzTraP2, band interpolation and Boltzmann transport (12 atoms, 26 bands, 7,408 irreducible k-points): 2.8 min on 32 vCPUs (AMD EPYC).", "Together these used 15 vCPU-hours."]}}